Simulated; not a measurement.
{"formula": "Sr2VO4", "space_group": "P2_1/c", "property": "refractive index and optical absorption", "method": {"name": "r²SCAN+U by independent particles, moved to HSE06's gap, without excitons, local fields, phonons or spin–orbit coupling", "program": "dft", "known_error": "We have no test on magnets, and in our tests on 54 other crystals with direct gaps over 1.2 eV, it missed the refractive index measured below the gap by 3% on average."}, "notes": ["The onsets share the error of HSE06's gap. In our tests on seven magnetic oxides of Ti or V, HSE06's gap was 0.9 to 2.2 eV wider than the measured one.", "Coordinates of k are in the reciprocal axes of the conventional cell.", "The remaining notes are on the crystal's structure and ground state.", "r²SCAN+U can choose the wrong magnetic order, or give one to a crystal that really has none.", "A U can give moments to a compound with one d electron that really has none, as it does the metal SrVO₃, and VO₂, whose ions really pair."], "caution": "Some of these results are doubtful; see the notes after them.", "structure": {"cell": {"a": 5.978, "b": 7.307, "c": 10.887, "beta": 116.88}, "sites": [["Sr", "4e", 0.012, 0.0061, 0.2996], ["Sr", "4e", 0.2965, 0.6536, 0.568], ["V", "4e", 0.3513, 0.218, 0.5835], ["O", "4e", 0.1404, 0.1641, 0.1332], ["O", "4e", 0.2694, 0.5148, 0.0719], ["O", "4e", 0.2783, 0.1619, 0.9249], ["O", "4e", 0.3159, 0.7398, 0.814]], "relaxed_in": "r²SCAN+U (U = 1 eV on V)", "starting_structure": "a guess, made by putting other elements into another crystal's structure, and relaxing or resizing it with learned potentials"}, "values": {"refractive_index_at_long_wavelengths": 1.88, "electronic_permittivity": 3.52, "refractive_index_at_589_nm": 1.92, "refractive_index_at_589_nm_by_polarisation": {"at 5° from c": 1.88, "along b": 1.93, "nearly perpendicular to the bc plane": 1.94}, "birefringence_at_long_wavelengths": 0.049, "birefringence_at_589_nm": 0.058, "abbe_number": 23, "onset_of_direct_absorption_at_1_per_μm_eV": 2.82, "onset_above_band_gap_eV": 0.01, "onset_of_direct_absorption_at_10_per_μm_eV": 5.81, "direct_absorption_at_589_nm_per_μm": 0, "efficiency_of_an_ideal_solar_cell_0.5_μm_thick_by_direct_absorption_percent": 3.3}, "measured": ["Measured on Sr2VO4 (I4/mmm): electronic permittivity 5.83 (polycrystal, 280 K, Lorentz fit to infrared reflectivity).", "Measured on Sr2VO4 (tetragonal K2NiF4-type, I4/mmm): electronic permittivity 5.93 (ceramic, 13 K, infrared reflectivity)."], "ground_state": {"method": "r²SCAN+U", "program": "dft", "energy_above_hull_meV_per_atom": 20, "magnetic_order": "antiferromagnetic", "kind_of_order_is_decided_in_this_method": false}, "notes_on_the_results": {"notes": ["Every transition is moved up by 1.59 eV, which makes the least direct gap 2.82 eV, as in HSE06. That is also its band gap, to within 0.02 eV.", "The transition across r²SCAN+U's least direct gap, at the zone-boundary point k = (0, 0, 0.5), is forbidden or nearly so: its Kane energy 2|p|²/m is under 0.01 eV. No transition at that point up to 3.0 eV higher has a mean Kane energy of 1 eV.", "Some polarisation reaches 1 per μm at 2.82 eV, but from 3.03 to 3.51 eV none does, and only at 3.54 eV do they all. The first polarisation lies at 15° from a and the last at 56° from a, 41° apart. In between, the strongest absorption falls back to 0.00 per μm, at 3.17 eV.", "Up to 10 eV, the mean ε₂, smoothed by 0.1 eV, has peaks of 0.59 at 4.0 eV, 1.3 at 6.0 eV and 5.3 at 8.8 eV.", "Sunlight (AM1.5G) offers 3.0 mA/cm² above the band gap of 2.81 eV, of which a film 500 nm thick on a mirror, with no reflection at its front, absorbs 1.4. With only the radiative loss of a perfect absorber with that gap, a film's efficiency would be 3.3%. That is as uncertain as the absorption near the edge.", "The shift exceeds the gap that it corrects, so the strength of the absorption near the edge is uncertain. Where that absorption is strong, the index is uncertain too, even at long wavelengths. In a magnet one shift for all transitions is crude, and those within an ion's own shell, which colour many such crystals, are missing.", "A weaker band lies below the main absorption, and the onset at 1 per μm may be either's.", "The remaining notes are on the crystal's structure and ground state.", "Another structure of this formula, a measured one (COD 1008477) in space group I4/mmm, lies 20 meV per atom below the crystal.", "The magnetic order is undecided, since the lowest states are too close to rank with confidence.", "The gap depends on the order: in r²SCAN+U and on the same k-points, another state, with a net moment of 1.0 μB per formula unit, has a gap that is 0.17 eV narrower."]}, "run_times": {"this_property": ["HSE06 single point with band energies (28 atoms, 24 k-points, bands at 7 k-points, spin-polarised): 2.7 min on 16 vCPUs (AMD EPYC).", "r²SCAN+U single point with independent-particle optics, 2 runs (28 atoms, 90 k-points, spin-polarised): 2.5 min (1 k-point for the optics, 97 empty bands) and 33 min (149 empty bands, k·p interpolation between the k-points) on 16 vCPUs (AMD EPYC).", "Together these used 10 vCPU-hours."]}}